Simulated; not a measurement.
{"formula": "Sc2InGa", "space_group": "Pmma", "property": "magnetic ground state among collinear orders", "method": {"name": "r²SCAN", "program": "dft", "known_error": "On metals with no moment on V to Ni or in an f shell in our tests, it told rightly whether a magnet has a net moment or is an antiferromagnet in 4 of 7, gave moments to 7 of 18 that have no magnetic order, and made weak magnets' moments several times too large. Its competing phases and elements may have used any of our builds. Put on one zero, their energies agreed within 0.13 meV per atom in nine of ten, but about one magnetic run in fifty ended in another state."}, "notes": ["The moments are spins alone, and a site's is that within a sphere whose radius is about 0.4 of its atom's shortest bond.", "A label such as Sc1 counts that element's sites, in the structure's order."], "caution": "Some of these results are doubtful; see the notes after them.", "values": {"magnetic_order": "antiferromagnetic", "kind_of_order_is_decided_in_this_method": false, "net_moment_μB_per_formula_unit": 0.0, "site_moments_μB": {"Sc1": [0.15, -0.15], "Sc2": [0.1, -0.1]}, "list_of_orders": [{"order": "the ground state's order (spins opposed in all of the Sc1–Sc1 pairs at 3.40 Å and none at 3.42 Å)", "energy_meV_per_magnetic_atom": -0.7}, {"order": "no moments", "energy_meV_per_magnetic_atom": 0}]}, "structure": {"cell": {"a": 4.918, "b": 3.397, "c": 9.819}, "sites": [["Sc", "2e", 0.25, 0, 0.1208], ["Sc", "2e", 0.25, 0, 0.6497], ["In", "2f", 0.25, 0.5, 0.3874], ["Ga", "2f", 0.25, 0.5, 0.884]], "relaxed_in": "r²SCAN", "starting_structure": "a calculated one from the Alexandria database"}, "ground_state": {"method": "r²SCAN", "program": "dft", "energy_above_hull_meV_per_atom": 66}, "notes_on_the_results": {"notes": ["By their coarse meshes of k-points, the list's energies can be several meV off.", "The magnetic order is undecided, since the lowest states are too close to rank with confidence. The values are for one of them. Spins are parallel out to 3.34 Å, and opposed in all of the Sc1–Sc1 pairs at 3.40 Å and in all of the Sc2–Sc2 pairs at 3.40 Å. The spins form alternating (010) layers, 3.4 Å apart. Only some starts reach its moments, and DFT often gives such a metal moments that the real one lacks, so this one's may not be real.", "This is the lowest state found from 12 collinear starts. The list's distances and energies, per Sc, are from rougher runs with fewer k-points, on the structure relaxed from parallel spins. With the full k-points, and relaxed only where that promised a gain, this state lies 0.8 meV per Sc below the state without moments. Relaxing this order promised next to no gain, so its structure is the one to which the parallel start relaxed."]}}